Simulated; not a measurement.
{"material": "amorphous Si₀.₉Y₀.₁O₁.₆₇N₀.₁₉ on GaN", "family": "amorphous insulators on GaN and silicon carbide", "design": {"channel": "GaN", "host": "Si", "guest": "Y", "share": 0.1, "nitrogen": 0.1}, "what": "one periodic stack of amorphous Si₀.₉Y₀.₁O₁.₆₇N₀.₁₉ and GaN(0001), with two interfaces", "formula": "Ga120Y4H18N128O79Si38", "method": "Quenched from the melt with the learned potential PET-MAD, and partly relaxed in r²SCAN with the channel's inner planes held. The barriers use this stack's line-up, HSE06 edges for the channel, and dielectric-dependent PBE0 edges for the vibrating glass. The channel is two mirrored halves, whose backs are capped with hydrogen and face each other across a gap.", "check_against_measurements": {"summary": "Barriers for holes were compared with 18 photoemission values from three groups, mostly of simple oxides on GaN. A change of insulator within one group's values was 0.63 eV off, against 1.03 eV for predicting no change, but among the metal oxides alone it was hardly better than predicting no change. Barriers for electrons failed the same check (1.6 eV off, no better than no change), and oxynitrides, the interface's own dipole and the other properties are unchecked.", "properties": {"barrier for holes": {"bar": "missed, with an error in a change of 0.63 eV, where 0.5 was allowed and predicting no change gives 1.03", "least_change_taken_as_resolved": "0.65 eV"}}, "failed": {"barrier for electrons": "an error in a change of 1.63 eV, against a bar of 0.50 and 1.60 for predicting no change"}}, "known_limit": "Against 12 measured cases on GaN and SiC, ten of this method's conduction edges were within about 0.8 eV, as often high as low. MgO's was about 3 eV too low, and that of an oxide of Al and Ti 1.5 eV too high. So a change in the barrier for electrons between insulators was no better than predicting none.", "caveats": ["By our own rule, a cell is partly crystallised if its cations' strongest Bragg peak is over half a perfect crystal's. Glassy ones have 0.15 to 0.4 of it, and some lie between.", "The hybrid's gaps of these glasses can miss those of real films by about 2 eV either way. Silica's is 9.9 eV against a measured 8.9 (Afanas'ev and Stesmans, 2000), and MgO's barriers on GaN are 2.3 eV for holes and 0.1 for electrons, against a measured 1.2 and 2.8 (Supardan and colleagues, 2019)."], "against_photoemission": "This very pair wasn't compared. In the check's SiO₂ on GaN, the barrier for holes is within 0.1 eV of the median of 2 series of measurements (whose values span 1.2 eV). Nitrogen moves the valence edge, and this design may miss by another amount.", "quench_ps": 13.8, "partly_crystallised": false, "strongest_bragg_peak_of_the_cations": 0.161, "barriers_ev": {"electrons": 3.294, "holes": 1.428}, "r2scan_gap_at_one_k_point_ev": 1.203, "largest_force_left_ev_angstrom": 0.044, "structure_from_learned_potential": {"lattice_angstrom": [[9.567, 5.524, 0.0], [-9.567, 5.524, 0.0], [0.0, 0.0, 46.371]], "sites_fractional": [["Ga", 0.9972, 0.4993, 0.6082], ["Ga", 0.1597, 0.8323, 0.6058], ["Ga", 0.9973, 0.9964, 0.6032], ["Ga", 0.1647, 0.3365, 0.6033], ["Ga", 0.3312, 0.6736, 0.6023], ["Ga", 0.3307, 0.1706, 0.6038], ["Ga", 0.499, 0.4974, 0.6069], ["Ga", 0.6571, 0.8323, 0.6049], ["Ga", 0.5008, 0.0098, 0.6037], ["Ga", 0.6682, 0.3356, 0.6046], ["Ga", 0.8291, 0.6711, 0.6064], ["Ga", 0.8319, 0.1633, 0.605], ["N", 0.1616, 0.6654, 0.5921], ["N", 0.3296, 0.0002, 0.5923], ["N", 0.1612, 0.1669, 0.5906], ["N", 0.3358, 0.5067, 0.5917], ["N", 0.4943, 0.8398, 0.5901], ["N", 0.5013, 0.334, 0.5904], ["N", 0.6602, 0.6666, 0.592], ["N", 0.8283, 0.9946, 0.5908], ["N", 0.6684, 0.1677, 0.5905], ["N", 0.8348, 0.5059, 0.5929], ["N", 0.9966, 0.8318, 0.5904], ["N", 0.9947, 0.334, 0.5916], ["Ga", 0.1651, 0.666, 0.5494], ["Ga", 0.3326, 0.9997, 0.5493], ["Ga", 0.1658, 0.1665, 0.5486], ["Ga", 0.3349, 0.501, 0.5491], ["Ga", 0.4998, 0.8344, 0.5483], ["Ga", 0.5008, 0.334, 0.5489], ["Ga", 0.6657, 0.6663, 0.5497], ["Ga", 0.8325, 0.9991, 0.549], ["Ga", 0.6673, 0.1669, 0.5487], ["Ga", 0.8342, 0.5014, 0.5501], ["Ga", 0.9991, 0.8326, 0.5488], ["Ga", 0.9987, 0.3338, 0.5494], ["N", 0.0, 0.5, 0.5353], ["N", 0.1667, 0.8333, 0.5353], ["N", 0.0, 0.0, 0.5353], ["N", 0.1667, 0.3333, 0.5353], ["N", 0.3333, 0.6667, 0.5353], ["N", 0.3333, 0.1667, 0.5353], ["N", 0.5, 0.5, 0.5353], ["N", 0.6667, 0.8333, 0.5353], ["N", 0.5, 0.0, 0.5353], ["N", 0.6667, 0.3333, 0.5353], ["N", 0.8333, 0.6667, 0.5353], ["N", 0.8333, 0.1667, 0.5353], ["Ga", 0.0, 0.5, 0.4931], ["Ga", 0.1667, 0.8333, 0.4931], ["Ga", 0.0, 0.0, 0.4931], ["Ga", 0.1667, 0.3333, 0.4931], ["Ga", 0.3333, 0.6667, 0.4931], ["Ga", 0.3333, 0.1667, 0.4931], ["Ga", 0.5, 0.5, 0.4931], ["Ga", 0.6667, 0.8333, 0.4931], ["Ga", 0.5, 0.0, 0.4931], ["Ga", 0.6667, 0.3333, 0.4931], ["Ga", 0.8333, 0.6667, 0.4931], ["Ga", 0.8333, 0.1667, 0.4931], ["N", 0.1667, 0.6667, 0.4793], ["N", 0.3333, 1.0, 0.4793], ["N", 0.1667, 0.1667, 0.4793], ["N", 0.3333, 0.5, 0.4793], ["N", 0.5, 0.8333, 0.4793], ["N", 0.5, 0.3333, 0.4793], ["N", 0.6667, 0.6667, 0.4793], ["N", 0.8333, 1.0, 0.4793], ["N", 0.6667, 0.1667, 0.4793], ["N", 0.8333, 0.5, 0.4793], ["N", 0.0, 0.8333, 0.4793], ["N", 1.0, 0.3333, 0.4793], ["Ga", 0.1667, 0.6667, 0.437], ["Ga", 0.3333, 1.0, 0.437], ["Ga", 0.1667, 0.1667, 0.437], ["Ga", 0.3333, 0.5, 0.437], ["Ga", 0.5, 0.8333, 0.437], ["Ga", 0.5, 0.3333, 0.437], ["Ga", 0.6667, 0.6667, 0.437], ["Ga", 0.8333, 1.0, 0.437], ["Ga", 0.6667, 0.1667, 0.437], ["Ga", 0.8333, 0.5, 0.437], ["Ga", 0.0, 0.8333, 0.437], ["Ga", 1.0, 0.3333, 0.437], ["N", 0.0, 0.5, 0.4232], ["N", 0.1667, 0.8333, 0.4232], ["N", 0.0, 0.0, 0.4232], ["N", 0.1667, 0.3333, 0.4232], ["N", 0.3333, 0.6667, 0.4232], ["N", 0.3333, 0.1667, 0.4232], ["N", 0.5, 0.5, 0.4232], ["N", 0.6667, 0.8333, 0.4232], ["N", 0.5, 0.0, 0.4232], ["N", 0.6667, 0.3333, 0.4232], ["N", 0.8333, 0.6667, 0.4232], ["N", 0.8333, 0.1667, 0.4232], ["Ga", 0.0, 0.5, 0.381], ["Ga", 0.1667, 0.8333, 0.381], ["Ga", 0.0, 0.0, 0.381], ["Ga", 0.1667, 0.3333, 0.381], ["Ga", 0.3333, 0.6667, 0.381], ["Ga", 0.3333, 0.1667, 0.381], ["Ga", 0.5, 0.5, 0.381], ["Ga", 0.6667, 0.8333, 0.381], ["Ga", 0.5, 0.0, 0.381], ["Ga", 0.6667, 0.3333, 0.381], ["Ga", 0.8333, 0.6667, 0.381], ["Ga", 0.8333, 0.1667, 0.381], ["N", 0.1667, 0.6667, 0.3672], ["N", 0.3333, 1.0, 0.3672], ["N", 0.1667, 0.1667, 0.3672], ["N", 0.3333, 0.5, 0.3672], ["N", 0.5, 0.8333, 0.3672], ["N", 0.5, 0.3333, 0.3672], ["N", 0.6667, 0.6667, 0.3672], ["N", 0.8333, 1.0, 0.3672], ["N", 0.6667, 0.1667, 0.3672], ["N", 0.8333, 0.5, 0.3672], ["N", 0.0, 0.8333, 0.3672], ["N", 1.0, 0.3333, 0.3672], ["H", 0.3333, 1.0, 0.3452], ["H", 0.1667, 0.1667, 0.3452], ["H", 0.3333, 0.5, 0.3452], ["H", 0.5, 0.8333, 0.3452], ["H", 0.6667, 0.6667, 0.3452], ["H", 0.6667, 0.1667, 0.3452], ["H", 0.8333, 0.5, 0.3452], ["H", 0.0, 0.8333, 0.3452], ["H", 1.0, 0.3333, 0.3452], ["Ga", 0.0011, 0.5019, 0.9987], ["Ga", 0.1674, 0.8352, 0.0003], ["Ga", 0.003, 0.0066, 0.0049], ["Ga", 0.1667, 0.3367, 0.9999], ["Ga", 0.3327, 0.6644, 0.9994], ["Ga", 0.338, 0.1792, 0.9988], ["Ga", 0.5087, 0.503, 0.0028], ["Ga", 0.6653, 0.8361, 0.0011], ["Ga", 0.5001, 0.9953, 0.9978], ["Ga", 0.6738, 0.3358, 0.9982], ["Ga", 0.8387, 0.6729, 0.004], ["Ga", 0.8321, 0.1636, 0.0002], ["N", 0.1667, 0.6673, 0.0131], ["N", 0.3351, 0.0061, 0.0109], ["N", 0.1725, 0.1755, 0.0148], ["N", 0.3391, 0.5009, 0.0137], ["N", 0.4968, 0.8316, 0.0149], ["N", 0.5096, 0.3366, 0.0141], ["N", 0.6712, 0.6708, 0.0153], ["N", 0.8318, 0.9989, 0.0154], ["N", 0.6639, 0.1651, 0.0126], ["N", 0.8365, 0.5036, 0.0135], ["N", 0.0048, 0.8366, 0.0159], ["N", 0.9968, 0.3346, 0.0135], ["Ga", 0.1666, 0.6664, 0.0556], ["Ga", 0.3344, 0.0014, 0.0548], ["Ga", 0.1689, 0.1692, 0.0565], ["Ga", 0.3339, 0.5004, 0.056], ["Ga", 0.4993, 0.8332, 0.0561], ["Ga", 0.5017, 0.3332, 0.0561], ["Ga", 0.667, 0.6676, 0.0571], ["Ga", 0.8323, 0.9998, 0.0569], ["Ga", 0.6657, 0.166, 0.0551], ["Ga", 0.8336, 0.4993, 0.056], ["Ga", 0.0012, 0.8336, 0.0574], ["Ga", 0.9992, 0.3333, 0.0557], ["N", 0.0, 0.5, 0.0698], ["N", 0.1667, 0.8333, 0.0698], ["N", 0.0, 0.0, 0.0698], ["N", 0.1667, 0.3333, 0.0698], ["N", 0.3333, 0.6667, 0.0698], ["N", 0.3333, 0.1667, 0.0698], ["N", 0.5, 0.5, 0.0698], ["N", 0.6667, 0.8333, 0.0698], ["N", 0.5, 0.0, 0.0698], ["N", 0.6667, 0.3333, 0.0698], ["N", 0.8333, 0.6667, 0.0698], ["N", 0.8333, 0.1667, 0.0698], ["Ga", 0.0, 0.5, 0.112], ["Ga", 0.1667, 0.8333, 0.112], ["Ga", 0.0, 0.0, 0.112], ["Ga", 0.1667, 0.3333, 0.112], ["Ga", 0.3333, 0.6667, 0.112], ["Ga", 0.3333, 0.1667, 0.112], ["Ga", 0.5, 0.5, 0.112], ["Ga", 0.6667, 0.8333, 0.112], ["Ga", 0.5, 0.0, 0.112], ["Ga", 0.6667, 0.3333, 0.112], ["Ga", 0.8333, 0.6667, 0.112], ["Ga", 0.8333, 0.1667, 0.112], ["N", 0.1667, 0.6667, 0.1258], ["N", 0.3333, 1.0, 0.1258], ["N", 0.1667, 0.1667, 0.1258], ["N", 0.3333, 0.5, 0.1258], ["N", 0.5, 0.8333, 0.1258], ["N", 0.5, 0.3333, 0.1258], ["N", 0.6667, 0.6667, 0.1258], ["N", 0.8333, 1.0, 0.1258], ["N", 0.6667, 0.1667, 0.1258], ["N", 0.8333, 0.5, 0.1258], ["N", 0.0, 0.8333, 0.1258], ["N", 1.0, 0.3333, 0.1258], ["Ga", 0.1667, 0.6667, 0.168], ["Ga", 0.3333, 1.0, 0.168], ["Ga", 0.1667, 0.1667, 0.168], ["Ga", 0.3333, 0.5, 0.168], ["Ga", 0.5, 0.8333, 0.168], ["Ga", 0.5, 0.3333, 0.168], ["Ga", 0.6667, 0.6667, 0.168], ["Ga", 0.8333, 1.0, 0.168], ["Ga", 0.6667, 0.1667, 0.168], ["Ga", 0.8333, 0.5, 0.168], ["Ga", 0.0, 0.8333, 0.168], ["Ga", 1.0, 0.3333, 0.168], ["N", 0.0, 0.5, 0.1818], ["N", 0.1667, 0.8333, 0.1818], ["N", 0.0, 0.0, 0.1818], ["N", 0.1667, 0.3333, 0.1818], ["N", 0.3333, 0.6667, 0.1818], ["N", 0.3333, 0.1667, 0.1818], ["N", 0.5, 0.5, 0.1818], ["N", 0.6667, 0.8333, 0.1818], ["N", 0.5, 0.0, 0.1818], ["N", 0.6667, 0.3333, 0.1818], ["N", 0.8333, 0.6667, 0.1818], ["N", 0.8333, 0.1667, 0.1818], ["Ga", 0.0, 0.5, 0.224], ["Ga", 0.1667, 0.8333, 0.224], ["Ga", 0.0, 0.0, 0.224], ["Ga", 0.1667, 0.3333, 0.224], ["Ga", 0.3333, 0.6667, 0.224], ["Ga", 0.3333, 0.1667, 0.224], ["Ga", 0.5, 0.5, 0.224], ["Ga", 0.6667, 0.8333, 0.224], ["Ga", 0.5, 0.0, 0.224], ["Ga", 0.6667, 0.3333, 0.224], ["Ga", 0.8333, 0.6667, 0.224], ["Ga", 0.8333, 0.1667, 0.224], ["N", 0.1667, 0.6667, 0.2378], ["N", 0.3333, 1.0, 0.2378], ["N", 0.1667, 0.1667, 0.2378], ["N", 0.3333, 0.5, 0.2378], ["N", 0.5, 0.8333, 0.2378], ["N", 0.5, 0.3333, 0.2378], ["N", 0.6667, 0.6667, 0.2378], ["N", 0.8333, 1.0, 0.2378], ["N", 0.6667, 0.1667, 0.2378], ["N", 0.8333, 0.5, 0.2378], ["N", 0.0, 0.8333, 0.2378], ["N", 1.0, 0.3333, 0.2378], ["H", 0.3333, 1.0, 0.2598], ["H", 0.1667, 0.1667, 0.2598], ["H", 0.3333, 0.5, 0.2598], ["H", 0.5, 0.8333, 0.2598], ["H", 0.6667, 0.6667, 0.2598], ["H", 0.6667, 0.1667, 0.2598], ["H", 0.8333, 0.5, 0.2598], ["H", 0.0, 0.8333, 0.2598], ["H", 1.0, 0.3333, 0.2598], ["O", 0.5199, 0.8733, 0.6932], ["O", 0.483, 0.4121, 0.7305], ["N", 0.5146, 0.272, 0.6842], ["O", 0.1515, 0.3725, 0.9625], ["Si", 0.4975, 0.7755, 0.8785], ["O", 0.0183, 0.5068, 0.6475], ["O", 0.0232, 0.901, 0.9171], ["N", 0.1479, 0.6864, 0.6937], ["O", 0.9789, 0.9743, 0.6444], ["O", 0.2549, 0.3879, 0.8652], ["O", 0.3673, 0.2562, 0.9622], ["Y", 0.5064, 0.9934, 0.7788], ["Si", 0.2911, 0.5237, 0.8459], ["O", 0.9634, 0.5481, 0.8575], ["Si", 0.7877, 0.3147, 0.7174], ["N", 0.3057, 0.9701, 0.6882], ["Si", 0.0078, 0.8703, 0.9513], ["Si", 0.0415, 0.0457, 0.7472], ["O", 0.2774, 0.8704, 0.7424], ["Si", 0.4531, 0.3821, 0.9404], ["O", 0.5319, 0.6031, 0.7701], ["Si", 0.519, 0.293, 0.7208], ["O", 0.6091, 0.7289, 0.8686], ["O", 0.7388, 0.6228, 0.7359], ["Si", 0.8417, 0.1459, 0.9295], ["O", 0.3367, 0.673, 0.7285], ["O", 0.537, 0.9259, 0.8659], ["O", 0.1343, 0.436, 0.6926], ["O", 0.6427, 0.227, 0.7863], ["O", 0.1069, 0.5964, 0.7515], ["O", 0.8114, 0.6984, 0.6448], ["O", 0.8124, 0.9129, 0.6805], ["O", 0.8364, 0.1253, 0.6434], ["O", 0.8269, 0.673, 0.8697], ["O", 0.845, 0.7318, 0.9618], ["O", 0.871, 0.5279, 0.9104], ["O", 0.8816, 0.2528, 0.8025], ["Si", 0.2518, 0.4933, 0.9403], ["Si", 0.8457, 0.4175, 0.938], ["O", 0.157, 0.5269, 0.832], ["O", 0.9131, 0.0516, 0.8253], ["Si", 0.0102, 0.6327, 0.774], ["O", 0.9845, 0.7323, 0.7525], ["O", 0.657, 0.9988, 0.8075], ["Si", 0.2494, 0.2387, 0.8603], ["N", 0.6744, 0.3912, 0.8625], ["O", 0.3492, 0.6576, 0.8671], ["O", 0.694, 0.3135, 0.6424], ["Si", 0.7514, 0.7518, 0.8828], ["Si", 0.9976, 0.0201, 0.8997], ["O", 0.3041, 0.3309, 0.6853], ["O", 0.7031, 0.6864, 0.9152], ["O", 0.5314, 0.3511, 0.9151], ["O", 0.3421, 0.9943, 0.8099], ["Y", 0.1253, 0.3936, 0.7436], ["Si", 0.4854, 0.8016, 0.9476], ["Si", 0.0978, 0.6327, 0.8368], ["Si", 0.0494, 0.5198, 0.6809], ["Si", 0.8009, 0.107, 0.8223], ["Si", 0.8086, 0.3101, 0.7802], ["Si", 0.2247, 0.8263, 0.6694], ["O", 0.4802, 0.784, 0.913], ["O", 0.5427, 0.0451, 0.6492], ["O", 0.1955, 0.7908, 0.8515], ["Si", 0.4139, 0.3173, 0.663], ["O", 0.6778, 0.3508, 0.7317], ["O", 0.3266, 0.1849, 0.6422], ["O", 0.8062, 0.1158, 0.9628], ["Si", 0.9056, 0.0577, 0.6626], ["O", 0.7137, 0.0471, 0.9081], ["N", 0.0935, 0.7127, 0.8047], ["O", 0.1185, 0.8149, 0.6442], ["O", 0.8587, 0.9176, 0.8818], ["Si", 0.2161, 0.7155, 0.7277], ["Si", 0.1896, 0.8781, 0.8221], ["Si", 0.8229, 0.5239, 0.874], ["O", 0.0311, 0.1748, 0.6811], ["O", 0.1309, 0.1195, 0.8812], ["Si", 0.8866, 0.7608, 0.7304], ["O", 0.1771, 0.3701, 0.6412], ["Y", 0.128, 0.6704, 0.9238], ["O", 0.8725, 0.303, 0.9226], ["O", 0.0298, 0.0068, 0.9666], ["O", 0.8561, 0.2871, 0.7468], ["O", 0.9319, 0.7753, 0.6962], ["Si", 0.5063, 0.8821, 0.6593], ["O", 0.0689, 0.0492, 0.7814], ["N", 0.3264, 0.6574, 0.9581], ["O", 0.3673, 0.454, 0.928], ["O", 0.5641, 0.8934, 0.748], ["O", 0.8802, 0.4801, 0.783], ["N", 0.6263, 0.7911, 0.9613], ["Y", 0.5161, 0.2594, 0.822], ["O", 0.9836, 0.5242, 0.9581], ["Si", 0.2879, 0.0031, 0.7216], ["O", 0.4827, 0.9382, 0.9597], ["Si", 0.4113, 0.4817, 0.7908], ["O", 0.5616, 0.6796, 0.7158], ["Si", 0.538, 0.2848, 0.8839], ["O", 0.5771, 0.5214, 0.961], ["O", 0.5641, 0.152, 0.89], ["Si", 0.5768, 0.5776, 0.7386], ["O", 0.3404, 0.7929, 0.649], ["O", 0.4983, 0.4625, 0.6453], ["O", 0.9125, 0.4466, 0.7016], ["O", 0.0805, 0.9336, 0.8285], ["O", 0.8933, 0.9031, 0.7406], ["Si", 0.6495, 0.0768, 0.8793], ["Si", 0.8836, 0.8228, 0.6671], ["O", 0.5955, 0.8295, 0.6419], ["Si", 0.6086, 0.2038, 0.6673], ["O", 0.7125, 0.3568, 0.9589], ["Si", 0.6833, 0.6872, 0.9488], ["O", 0.461, 0.3706, 0.7965], ["O", 0.2632, 0.4226, 0.7753], ["O", 0.1893, 0.2006, 0.8273], ["O", 0.7679, 0.1528, 0.8542], ["O", 0.4262, 0.1397, 0.7366], ["O", 0.4052, 0.5515, 0.8215], ["O", 0.1582, 0.0241, 0.7304], ["N", 0.3962, 0.234, 0.8634], ["O", 0.0422, 0.1834, 0.7382], ["Si", 0.5048, 0.7858, 0.7223], ["O", 0.9677, 0.1189, 0.9204], ["Si", 0.0574, 0.0585, 0.8154], ["Si", 0.164, 0.3254, 0.6738], ["O", 0.7047, 0.1928, 0.6934], ["O", 0.1685, 0.5157, 0.9144], ["O", 0.1175, 0.8176, 0.9599]]}, "structure_after_r2scan": {"lattice_angstrom": [[9.567, 5.524, 0.0], [-9.567, 5.524, 0.0], [0.0, 0.0, 46.371]], "sites_fractional": [["Ga", 0.9983, 0.4981, 0.608], ["Ga", 0.1603, 0.8308, 0.6055], ["Ga", 0.9977, 0.9952, 0.6034], ["Ga", 0.1648, 0.3352, 0.6033], ["Ga", 0.3315, 0.6749, 0.6041], ["Ga", 0.3312, 0.1688, 0.6037], ["Ga", 0.4987, 0.4953, 0.6072], ["Ga", 0.6576, 0.8304, 0.6042], ["Ga", 0.5017, 0.0082, 0.6039], ["Ga", 0.668, 0.3329, 0.6048], ["Ga", 0.829, 0.669, 0.6062], ["Ga", 0.8327, 0.1617, 0.6051], ["N", 0.1621, 0.6643, 0.5919], ["N", 0.3303, 0.9986, 0.592], ["N", 0.1618, 0.1655, 0.5906], ["N", 0.3357, 0.5069, 0.5924], ["N", 0.4946, 0.8387, 0.59], ["N", 0.5018, 0.3328, 0.5904], ["N", 0.6601, 0.6642, 0.5918], ["N", 0.8293, 0.9933, 0.5907], ["N", 0.6694, 0.1661, 0.5904], ["N", 0.8348, 0.5037, 0.593], ["N", 0.9968, 0.8308, 0.5905], ["N", 0.9952, 0.3327, 0.5915], ["Ga", 0.1655, 0.6658, 0.5495], ["Ga", 0.3329, 0.9995, 0.5494], ["Ga", 0.1658, 0.1663, 0.5487], ["Ga", 0.335, 0.5017, 0.5496], ["Ga", 0.4993, 0.8341, 0.5484], ["Ga", 0.5009, 0.3339, 0.549], ["Ga", 0.6656, 0.6658, 0.5497], ["Ga", 0.8328, 0.9991, 0.549], ["Ga", 0.6673, 0.1667, 0.5488], ["Ga", 0.8342, 0.5011, 0.5502], ["Ga", 0.9992, 0.8326, 0.5489], ["Ga", 0.9987, 0.3336, 0.5495], ["N", 0.0, 0.5, 0.5353], ["N", 0.1667, 0.8333, 0.5353], ["N", 0.0, 0.0, 0.5353], ["N", 0.1667, 0.3333, 0.5353], ["N", 0.3333, 0.6667, 0.5353], ["N", 0.3333, 0.1667, 0.5353], ["N", 0.5, 0.5, 0.5353], ["N", 0.6667, 0.8333, 0.5353], ["N", 0.5, 0.0, 0.5353], ["N", 0.6667, 0.3333, 0.5353], ["N", 0.8333, 0.6667, 0.5353], ["N", 0.8333, 0.1667, 0.5353], ["Ga", 0.0, 0.5, 0.4931], ["Ga", 0.1667, 0.8333, 0.4931], ["Ga", 0.0, 0.0, 0.4931], ["Ga", 0.1667, 0.3333, 0.4931], ["Ga", 0.3333, 0.6667, 0.4931], ["Ga", 0.3333, 0.1667, 0.4931], ["Ga", 0.5, 0.5, 0.4931], ["Ga", 0.6667, 0.8333, 0.4931], ["Ga", 0.5, 0.0, 0.4931], ["Ga", 0.6667, 0.3333, 0.4931], ["Ga", 0.8333, 0.6667, 0.4931], ["Ga", 0.8333, 0.1667, 0.4931], ["N", 0.1667, 0.6667, 0.4793], ["N", 0.3333, 1.0, 0.4793], ["N", 0.1667, 0.1667, 0.4793], ["N", 0.3333, 0.5, 0.4793], ["N", 0.5, 0.8333, 0.4793], ["N", 0.5, 0.3333, 0.4793], ["N", 0.6667, 0.6667, 0.4793], ["N", 0.8333, 1.0, 0.4793], ["N", 0.6667, 0.1667, 0.4793], ["N", 0.8333, 0.5, 0.4793], ["N", 0.0, 0.8333, 0.4793], ["N", 1.0, 0.3333, 0.4793], ["Ga", 0.1667, 0.6667, 0.437], ["Ga", 0.3333, 1.0, 0.437], ["Ga", 0.1667, 0.1667, 0.437], ["Ga", 0.3333, 0.5, 0.437], ["Ga", 0.5, 0.8333, 0.437], ["Ga", 0.5, 0.3333, 0.437], ["Ga", 0.6667, 0.6667, 0.437], ["Ga", 0.8333, 1.0, 0.437], ["Ga", 0.6667, 0.1667, 0.437], ["Ga", 0.8333, 0.5, 0.437], ["Ga", 0.0, 0.8333, 0.437], ["Ga", 1.0, 0.3333, 0.437], ["N", 0.0, 0.5, 0.4232], ["N", 0.1667, 0.8333, 0.4232], ["N", 0.0, 0.0, 0.4232], ["N", 0.1667, 0.3333, 0.4232], ["N", 0.3333, 0.6667, 0.4232], ["N", 0.3333, 0.1667, 0.4232], ["N", 0.5, 0.5, 0.4232], ["N", 0.6667, 0.8333, 0.4232], ["N", 0.5, 0.0, 0.4232], ["N", 0.6667, 0.3333, 0.4232], ["N", 0.8333, 0.6667, 0.4232], ["N", 0.8333, 0.1667, 0.4232], ["Ga", 0.0, 0.5, 0.381], ["Ga", 0.1667, 0.8333, 0.381], ["Ga", 0.0, 0.0, 0.381], ["Ga", 0.1667, 0.3333, 0.381], ["Ga", 0.3333, 0.6667, 0.381], ["Ga", 0.3333, 0.1667, 0.381], ["Ga", 0.5, 0.5, 0.381], ["Ga", 0.6667, 0.8333, 0.381], ["Ga", 0.5, 0.0, 0.381], ["Ga", 0.6667, 0.3333, 0.381], ["Ga", 0.8333, 0.6667, 0.381], ["Ga", 0.8333, 0.1667, 0.381], ["N", 0.1667, 0.6667, 0.3672], ["N", 0.3333, 1.0, 0.3672], ["N", 0.1667, 0.1667, 0.3672], ["N", 0.3333, 0.5, 0.3672], ["N", 0.5, 0.8333, 0.3672], ["N", 0.5, 0.3333, 0.3672], ["N", 0.6667, 0.6667, 0.3672], ["N", 0.8333, 1.0, 0.3672], ["N", 0.6667, 0.1667, 0.3672], ["N", 0.8333, 0.5, 0.3672], ["N", 0.0, 0.8333, 0.3672], ["N", 1.0, 0.3333, 0.3672], ["H", 0.3333, 1.0, 0.3452], ["H", 0.1667, 0.1667, 0.3452], ["H", 0.3333, 0.5, 0.3452], ["H", 0.5, 0.8333, 0.3452], ["H", 0.6667, 0.6667, 0.3452], ["H", 0.6667, 0.1667, 0.3452], ["H", 0.8333, 0.5, 0.3452], ["H", 0.0, 0.8333, 0.3452], ["H", 1.0, 0.3333, 0.3452], ["Ga", 0.0009, 0.501, 0.9983], ["Ga", 0.1671, 0.8333, 0.9997], ["Ga", 0.004, 0.0056, 0.0043], ["Ga", 0.1668, 0.3357, 0.9998], ["Ga", 0.3332, 0.6631, 0.999], ["Ga", 0.3381, 0.1778, 0.9984], ["Ga", 0.5088, 0.5015, 0.0024], ["Ga", 0.6654, 0.8347, 0.0004], ["Ga", 0.5003, 0.9936, 0.9972], ["Ga", 0.6742, 0.3347, 0.998], ["Ga", 0.8386, 0.6721, 0.0038], ["Ga", 0.8325, 0.1624, 0.9997], ["N", 0.1669, 0.6663, 0.0128], ["N", 0.3351, 0.0045, 0.0106], ["N", 0.1729, 0.1745, 0.0146], ["N", 0.3394, 0.4999, 0.0136], ["N", 0.4976, 0.8306, 0.0147], ["N", 0.5099, 0.3357, 0.0139], ["N", 0.6712, 0.6695, 0.0151], ["N", 0.8328, 0.9978, 0.0151], ["N", 0.6641, 0.1638, 0.0124], ["N", 0.8369, 0.5031, 0.0134], ["N", 0.0052, 0.8353, 0.0158], ["N", 0.997, 0.3339, 0.0133], ["Ga", 0.1666, 0.6663, 0.0554], ["Ga", 0.3343, 0.0011, 0.0545], ["Ga", 0.1688, 0.1691, 0.0563], ["Ga", 0.334, 0.5003, 0.0558], ["Ga", 0.4994, 0.8331, 0.0559], ["Ga", 0.5018, 0.3332, 0.0559], ["Ga", 0.6669, 0.6676, 0.0568], ["Ga", 0.8323, 0.9996, 0.0565], ["Ga", 0.6656, 0.1658, 0.0549], ["Ga", 0.8337, 0.4994, 0.0558], ["Ga", 0.0012, 0.8335, 0.0572], ["Ga", 0.9991, 0.3333, 0.0555], ["N", 0.0, 0.5, 0.0698], ["N", 0.1667, 0.8333, 0.0698], ["N", 0.0, 0.0, 0.0698], ["N", 0.1667, 0.3333, 0.0698], ["N", 0.3333, 0.6667, 0.0698], ["N", 0.3333, 0.1667, 0.0698], ["N", 0.5, 0.5, 0.0698], ["N", 0.6667, 0.8333, 0.0698], ["N", 0.5, 0.0, 0.0698], ["N", 0.6667, 0.3333, 0.0698], ["N", 0.8333, 0.6667, 0.0698], ["N", 0.8333, 0.1667, 0.0698], ["Ga", 0.0, 0.5, 0.112], ["Ga", 0.1667, 0.8333, 0.112], ["Ga", 0.0, 0.0, 0.112], ["Ga", 0.1667, 0.3333, 0.112], ["Ga", 0.3333, 0.6667, 0.112], ["Ga", 0.3333, 0.1667, 0.112], ["Ga", 0.5, 0.5, 0.112], ["Ga", 0.6667, 0.8333, 0.112], ["Ga", 0.5, 0.0, 0.112], ["Ga", 0.6667, 0.3333, 0.112], ["Ga", 0.8333, 0.6667, 0.112], ["Ga", 0.8333, 0.1667, 0.112], ["N", 0.1667, 0.6667, 0.1258], ["N", 0.3333, 1.0, 0.1258], ["N", 0.1667, 0.1667, 0.1258], ["N", 0.3333, 0.5, 0.1258], ["N", 0.5, 0.8333, 0.1258], ["N", 0.5, 0.3333, 0.1258], ["N", 0.6667, 0.6667, 0.1258], ["N", 0.8333, 1.0, 0.1258], ["N", 0.6667, 0.1667, 0.1258], ["N", 0.8333, 0.5, 0.1258], ["N", 0.0, 0.8333, 0.1258], ["N", 1.0, 0.3333, 0.1258], ["Ga", 0.1667, 0.6667, 0.168], ["Ga", 0.3333, 1.0, 0.168], ["Ga", 0.1667, 0.1667, 0.168], ["Ga", 0.3333, 0.5, 0.168], ["Ga", 0.5, 0.8333, 0.168], ["Ga", 0.5, 0.3333, 0.168], ["Ga", 0.6667, 0.6667, 0.168], ["Ga", 0.8333, 1.0, 0.168], ["Ga", 0.6667, 0.1667, 0.168], ["Ga", 0.8333, 0.5, 0.168], ["Ga", 0.0, 0.8333, 0.168], ["Ga", 1.0, 0.3333, 0.168], ["N", 0.0, 0.5, 0.1818], ["N", 0.1667, 0.8333, 0.1818], ["N", 0.0, 0.0, 0.1818], ["N", 0.1667, 0.3333, 0.1818], ["N", 0.3333, 0.6667, 0.1818], ["N", 0.3333, 0.1667, 0.1818], ["N", 0.5, 0.5, 0.1818], ["N", 0.6667, 0.8333, 0.1818], ["N", 0.5, 0.0, 0.1818], ["N", 0.6667, 0.3333, 0.1818], ["N", 0.8333, 0.6667, 0.1818], ["N", 0.8333, 0.1667, 0.1818], ["Ga", 0.0, 0.5, 0.224], ["Ga", 0.1667, 0.8333, 0.224], ["Ga", 0.0, 0.0, 0.224], ["Ga", 0.1667, 0.3333, 0.224], ["Ga", 0.3333, 0.6667, 0.224], ["Ga", 0.3333, 0.1667, 0.224], ["Ga", 0.5, 0.5, 0.224], ["Ga", 0.6667, 0.8333, 0.224], ["Ga", 0.5, 0.0, 0.224], ["Ga", 0.6667, 0.3333, 0.224], ["Ga", 0.8333, 0.6667, 0.224], ["Ga", 0.8333, 0.1667, 0.224], ["N", 0.1667, 0.6667, 0.2378], ["N", 0.3333, 1.0, 0.2378], ["N", 0.1667, 0.1667, 0.2378], ["N", 0.3333, 0.5, 0.2378], ["N", 0.5, 0.8333, 0.2378], ["N", 0.5, 0.3333, 0.2378], ["N", 0.6667, 0.6667, 0.2378], ["N", 0.8333, 1.0, 0.2378], ["N", 0.6667, 0.1667, 0.2378], ["N", 0.8333, 0.5, 0.2378], ["N", 0.0, 0.8333, 0.2378], ["N", 1.0, 0.3333, 0.2378], ["H", 0.3333, 1.0, 0.2598], ["H", 0.1667, 0.1667, 0.2598], ["H", 0.3333, 0.5, 0.2598], ["H", 0.5, 0.8333, 0.2598], ["H", 0.6667, 0.6667, 0.2598], ["H", 0.6667, 0.1667, 0.2598], ["H", 0.8333, 0.5, 0.2598], ["H", 0.0, 0.8333, 0.2598], ["H", 1.0, 0.3333, 0.2598], ["O", 0.5175, 0.8615, 0.6924], ["O", 0.4834, 0.4043, 0.7305], ["N", 0.5151, 0.2655, 0.684], ["O", 0.1533, 0.3665, 0.9622], ["Si", 0.4955, 0.7678, 0.8781], ["O", 0.0225, 0.4995, 0.6471], ["O", 0.0195, 0.8942, 0.9165], ["N", 0.1473, 0.6772, 0.6932], ["O", 0.9783, 0.9685, 0.6448], ["O", 0.2542, 0.3799, 0.8641], ["O", 0.3695, 0.2515, 0.9616], ["Y", 0.5075, 0.9813, 0.7789], ["Si", 0.2898, 0.5165, 0.8454], ["O", 0.964, 0.5416, 0.8579], ["Si", 0.7871, 0.3043, 0.7171], ["N", 0.3109, 0.9608, 0.6874], ["Si", 0.0077, 0.8652, 0.9507], ["Si", 0.046, 0.0369, 0.747], ["O", 0.276, 0.8623, 0.7418], ["Si", 0.4544, 0.3774, 0.9397], ["O", 0.5336, 0.5978, 0.7698], ["Si", 0.5193, 0.2853, 0.7207], ["O", 0.6068, 0.7208, 0.8683], ["O", 0.7387, 0.6159, 0.7354], ["Si", 0.8404, 0.1399, 0.9292], ["O", 0.3363, 0.665, 0.7283], ["O", 0.5351, 0.9184, 0.8656], ["O", 0.1366, 0.4285, 0.6924], ["O", 0.6409, 0.2165, 0.7859], ["O", 0.1067, 0.5884, 0.7511], ["O", 0.8102, 0.6926, 0.6446], ["O", 0.8079, 0.9045, 0.6803], ["O", 0.8383, 0.1198, 0.6432], ["O", 0.8248, 0.6652, 0.8691], ["O", 0.8448, 0.7291, 0.9617], ["O", 0.8701, 0.5219, 0.9101], ["O", 0.8812, 0.2448, 0.8022], ["Si", 0.2528, 0.4883, 0.9401], ["Si", 0.8458, 0.4124, 0.9377], ["O", 0.1539, 0.5165, 0.8316], ["O", 0.9177, 0.045, 0.8236], ["Si", 0.0091, 0.6235, 0.7735], ["O", 0.9838, 0.7239, 0.7522], ["O", 0.6596, 0.9895, 0.8071], ["Si", 0.249, 0.2306, 0.8597], ["N", 0.6745, 0.3834, 0.862], ["O", 0.3472, 0.6494, 0.8668], ["O", 0.692, 0.3042, 0.6423], ["Si", 0.7502, 0.7449, 0.8821], ["Si", 0.995, 0.0137, 0.899], ["O", 0.3015, 0.3181, 0.6855], ["O", 0.7037, 0.6814, 0.9147], ["O", 0.5331, 0.3459, 0.9147], ["O", 0.3404, 0.9828, 0.8094], ["Y", 0.1254, 0.385, 0.7441], ["Si", 0.4846, 0.7969, 0.9471], ["Si", 0.0957, 0.623, 0.8365], ["Si", 0.0505, 0.5103, 0.6807], ["Si", 0.8038, 0.0985, 0.8218], ["Si", 0.8068, 0.3002, 0.7798], ["Si", 0.2245, 0.8168, 0.669], ["O", 0.4773, 0.7771, 0.9126], ["O", 0.5422, 0.0364, 0.6486], ["O", 0.1951, 0.7806, 0.8511], ["Si", 0.4131, 0.309, 0.663], ["O", 0.6788, 0.3432, 0.7312], ["O", 0.3295, 0.1764, 0.642], ["O", 0.8066, 0.1111, 0.9626], ["Si", 0.9038, 0.0508, 0.6631], ["O", 0.7119, 0.04, 0.9081], ["N", 0.0917, 0.7026, 0.8044], ["O", 0.1196, 0.8074, 0.6438], ["O", 0.8565, 0.9111, 0.8808], ["Si", 0.2157, 0.7074, 0.7274], ["Si", 0.1881, 0.8673, 0.8219], ["Si", 0.8212, 0.5162, 0.8736], ["O", 0.0257, 0.1653, 0.6826], ["O", 0.1277, 0.1126, 0.8803], ["Si", 0.8865, 0.7538, 0.7302], ["O", 0.1701, 0.3488, 0.6415], ["Y", 0.1278, 0.6639, 0.9225], ["O", 0.8717, 0.2972, 0.9223], ["O", 0.0343, 0.0025, 0.9662], ["O", 0.8529, 0.2742, 0.7466], ["O", 0.9311, 0.7691, 0.6959], ["Si", 0.5061, 0.8734, 0.6588], ["O", 0.0788, 0.0356, 0.7808], ["N", 0.3263, 0.6523, 0.9578], ["O", 0.3689, 0.4502, 0.9276], ["O", 0.5648, 0.8861, 0.7471], ["O", 0.8793, 0.4701, 0.7821], ["N", 0.6265, 0.7876, 0.9607], ["Y", 0.5066, 0.2436, 0.8214], ["O", 0.9844, 0.5185, 0.9577], ["Si", 0.2893, 0.9944, 0.7206], ["O", 0.4824, 0.9336, 0.9594], ["Si", 0.4139, 0.4774, 0.7908], ["O", 0.5592, 0.6693, 0.7152], ["Si", 0.5389, 0.2781, 0.8833], ["O", 0.5777, 0.5176, 0.9605], ["O", 0.5652, 0.1453, 0.8891], ["Si", 0.5769, 0.5699, 0.7384], ["O", 0.3403, 0.7812, 0.6477], ["O", 0.4947, 0.4546, 0.6453], ["O", 0.9129, 0.4342, 0.701], ["O", 0.0809, 0.9241, 0.8289], ["O", 0.8951, 0.8968, 0.7406], ["Si", 0.65, 0.0692, 0.8787], ["Si", 0.881, 0.8161, 0.6671], ["O", 0.5968, 0.8231, 0.6413], ["Si", 0.6065, 0.195, 0.6673], ["O", 0.7135, 0.3526, 0.9589], ["Si", 0.6831, 0.6832, 0.9483], ["O", 0.4658, 0.3686, 0.7971], ["O", 0.2658, 0.4156, 0.7751], ["O", 0.1942, 0.1913, 0.8264], ["O", 0.7712, 0.1412, 0.854], ["O", 0.4257, 0.1314, 0.7359], ["O", 0.4049, 0.5501, 0.8208], ["O", 0.1581, 0.0154, 0.7283], ["N", 0.3949, 0.2254, 0.8635], ["O", 0.0471, 0.1763, 0.7393], ["Si", 0.5038, 0.7764, 0.7218], ["O", 0.9656, 0.1116, 0.92], ["Si", 0.0615, 0.0489, 0.8147], ["Si", 0.1612, 0.3131, 0.6744], ["O", 0.7026, 0.182, 0.6932], ["O", 0.1684, 0.5094, 0.9142], ["O", 0.1163, 0.8107, 0.9592]]}, "definitions": "The barrier for holes is the channel's valence edge less the insulator's, and that for electrons is the insulator's conduction edge less the channel's. By our own rule, the glass's valence edge passes over one filled level for every 20 anions, which in oxides usually puts it 0.2 to 0.7 eV under the highest, and with nitrogen can put it further. Its conduction edge passes over up to as many empty levels that are spread over fewer than ten atoms.", "run_times": ["r²SCAN and HSE06 on the channel's crystal (4 atoms): 11 s on 16 vCPUs (Intel Xeon).", "melt, quench and vibrations of the glass with PET-MAD, 6 runs (114 atoms): 2,465 to 4,131 s each on 4 vCPUs (AMD EPYC).", "r²SCAN relaxation of the glass in the DFT code, 6 runs (114 atoms): 252 to 622 s each on 16 vCPUs (Intel Xeon).", "levels of the glass in the DFT code, once with HSE06 and twice with dielectric-dependent PBE0, 6 runs (114 atoms): 255 to 846 s each on 16 vCPUs (Intel Xeon).", "melt and quench of the insulator on the channel with PET-MAD, 10 runs (297 atoms): 1,230 to 1,761 s each on 16 vCPUs (AMD EPYC).", "r²SCAN relaxation of the stack in the DFT code, 10 runs (387 atoms): 544 to 1,233 s each on 16 vCPUs (Intel Xeon)."]}